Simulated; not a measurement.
{"formula": "Ba2TaO5", "space_group": "Pnma", "property": "dielectric response", "method": {"name": "r²SCAN finite displacements for the vibrations and the Born charges, by forces and Berry phases, and HSE06 perturbation theory for the electronic permittivity, at 0 K, in its magnetic order", "program": "dft", "known_error": "In our tests of this method on magnetic insulators in which HSE06 gave a value, most of them with a U, the electronic permittivity was typically 5% from the measured one (12 crystals, whose mean errors reached 10%), and the static one typically 7% (15, many measured at room temperature, whose mean errors reached 21%)."}, "notes": ["Perturbation theory here doesn't take r²SCAN with spin, so the electronic permittivity is HSE06's, on the same structure.", "The indices and the reflectance, at normal incidence, hold well below the gap and above the vibrations, and the polarisability is by Clausius and Mossotti's relation. A single permittivity is a mean over directions, and the single index and the reflectance follow from the mean electronic permittivity. The principal indices are listed lowest first, and the birefringence is their spread.", "Tensors have x along a and y in the plane of a and b, and a Born tensor is that of the atom at its site's listed position, with a row for each direction of the field. An element's sites are numbered in the structure's order.", "The listed frequencies are harmonic, at Γ and transverse, with each degenerate set given once. Stability away from Γ wasn't calculated.", "The values leave out spin–orbit coupling.", "The remaining notes are on the crystal's structure and ground state.", "Where the moments lie on non-metals, the gap in r²SCAN can be far narrower than a hybrid functional's.", "r²SCAN can choose the wrong magnetic order, or give one to a crystal that really has none."], "caution": "Some of these results are doubtful; see the notes after them.", "values": {"static_permittivity": 20.9, "electronic_permittivity": 4.5, "ionic_permittivity": 16.4, "refractive_index": 2.12, "principal_refractive_indices": [1.927, 2.1, 2.317], "birefringence": 0.39, "reflectance_below_the_gap": 0.129, "electronic_polarisability_Å3_per_formula_unit": 16.5, "static_permittivity_tensor": [[16.6, 0, 0], [0, 31.8, 0], [0, 0, 14.4]], "electronic_permittivity_tensor": [[3.71, 0, 0], [0, 5.37, 0], [0, 0, 4.41]], "born_charges_e": [{"site": "Ba1", "mean": 3.0, "tensor": [[2.56, 0, 0.03], [0, 2.98, 0], [0.1, 0, 3.47]]}, {"site": "Ba2", "mean": 2.76, "tensor": [[2.97, 0, -0.38], [0, 2.71, 0], [-0.55, 0, 2.59]]}, {"site": "Ta", "mean": 4.22, "tensor": [[5.08, 0, 0.5], [0, 4.74, 0], [-1.35, 0, 2.85]]}, {"site": "O1", "mean": -0.79, "tensor": [[-1.72, 0.38, -0.08], [0.5, -0.45, -1.62], [-0.22, -0.6, -0.19]]}, {"site": "O2", "mean": -2.27, "tensor": [[-2.03, 0, -0.9], [0, -1.72, 0], [-0.54, 0, -3.05]]}, {"site": "O3", "mean": -2.29, "tensor": [[-2.32, 0, -0.52], [0, -2.65, 0], [0.29, 0, -1.9]]}, {"site": "O4", "mean": -2.32, "tensor": [[-2.27, -0.81, 0.34], [-0.8, -2.8, 0.26], [0.8, 0.67, -1.89]]}], "infrared_active_frequencies_cm-1": [38, 71, 72, 74, 92, 95, 103, 104, 106, 109, 119, 121, 131, 153, 157, 164, 168, 216, 248, 259, 263, 264, 284, 302, 315, 325, 340, 343, 388, 406, 432, 461, 464, 565, 573, 645, 650, 682, 779, 786], "permittivity_that_each_adds": [0.02, 0.75, 0.09, 0.35, 3.45, 0.0, 1.21, 1.59, 2.44, 0.14, 1.1, 0.14, 0.02, 0.6, 0.13, 0.15, 0.08, 1.18, 0.03, 0.4, 0.35, 0.04, 0.01, 0.5, 0.09, 0.6, 0.0, 0.03, 0.03, 0.0, 0.0, 0.01, 0.01, 0.15, 0.23, 0.14, 0.28, 0.0, 0.02, 0.04], "other_optical_frequencies_cm-1": [50, 55, 59, 68, 71, 74, 75, 75, 80, 83, 86, 91, 100, 102, 109, 111, 111, 113, 116, 123, 138, 138, 143, 149, 162, 180, 193, 206, 209, 217, 220, 253, 258, 266, 288, 299, 300, 311, 313, 352, 361, 380, 396, 433, 546, 552, 627, 638, 650, 651, 654, 785, 795], "highest_polar_longitudinal_frequency_cm-1": 807}, "structure": {"cell": {"a": 7.632, "b": 5.863, "c": 11.457}, "sites": [["Ba", "4c", 0.0205, 0.25, 0.2165], ["Ba", "4c", 0.3346, 0.25, 0.9158], ["Ta", "4c", 0.3034, 0.25, 0.5623], ["O", "4a", 0, 0, 0], ["O", "4c", 0.2248, 0.25, 0.402], ["O", "4c", 0.4955, 0.25, 0.6763], ["O", "8d", 0.1685, 0.0059, 0.6171]], "relaxed_in": "r²SCAN", "starting_structure": "a calculated one from the Alexandria database"}, "ground_state": {"method": "r²SCAN", "program": "dft", "energy_above_hull_meV_per_atom": 86, "magnetic_order": "ferromagnetic", "kind_of_order_is_decided_in_this_method": false}, "notes_on_the_results": {"notes": ["Of the 16.4 that the ions add to the mean permittivity, 3.45 comes from the vibration at 92 cm⁻¹ (kinetic energy 72% O, 16% Ba and 12% Ta), 2.44 from that at 106 cm⁻¹ (53% O, 34% Ba and 12% Ta) and 1.59 from that at 104 cm⁻¹ (64% Ba, 23% Ta and 13% O). The lowest vibration that adds 0.1 or more is at 71 cm⁻¹ (76% O and 23% Ba), and adds 0.75. The polar vibrations' mean frequency, weighted by what each adds and taken over inverse squares, is 112 cm⁻¹.", "The lowest optical vibration's kinetic energy is 46% Ba, 35% Ta and 19% O, and the highest one's 98% O.", "Where the gap without exact exchange is narrow or closed, as it is here, HSE06's electronic permittivity can be far off.", "The structure's symmetry forbids piezoelectricity.", "For comparison, the crystal was relaxed again and calculated wholly in PBEsol. Its volume there is 2.9% smaller. Its gap on the k-mesh is then 0.40 eV. That gives a mean electronic permittivity of 7.29 and a static one of 27.3, with the lowest vibration at 34 cm⁻¹. That relaxation, and any run in PBEsol with phonons or Berry phases, count in this record's times, but not in its values.", "The remaining notes are on the crystal's structure and ground state.", "The magnetic order is undecided, since the lowest states are too close to rank with confidence."]}, "run_times": {"this_property": ["r²SCAN finite-difference Γ-point phonons with their ground state (32 atoms, 48 k-points, spin-polarised): 13 min on 16 vCPUs (Intel Xeon).", "r²SCAN single point with Berry-phase polarisation, 30 runs (32 atoms, 140 k-points, spin-polarised): 19 s to 4.5 min each on 16 vCPUs, summing to 57 min.", "HSE06 single point (32 atoms, 16 k-points, spin-polarised): 58 s on 16 vCPUs (AMD EPYC).", "HSE06 DFPT permittivity and Born charges with their ground state (32 atoms, 16 k-points, further k-points of its own for the field's response, spin-polarised): 18 min on 32 vCPUs (Intel Xeon).", "PBEsol single point, 3 runs (32 atoms, spin-polarised): from 35 s (16 k-points) to 53 s (96 k-points) on 4 vCPUs, summing to 2.1 min.", "PBEsol relaxation (32 atoms, 36 k-points, spin-polarised, 7 steps): 4 s on one H100 GPU.", "PBEsol single point with band energies (32 atoms, 80 k-points, bands at 70 k-points, spin-polarised): 4 s on one H100 GPU.", "PBEsol single point with band energies (32 atoms, 80 k-points, bands at 12 k-points, spin-polarised): 30 s on 16 vCPUs (Intel Xeon).", "PBEsol single point with band energies (32 atoms, 80 k-points, bands at 8 k-points, spin-polarised): 86 s on 4 vCPUs (Intel Xeon 6975P-C).", "PBEsol DFPT Γ-point phonons, permittivity and Born charges with their ground state (32 atoms, 80 k-points, further k-points of its own for the field's response, spin-polarised): 6.5 min on 16 vCPUs (AMD EPYC).", "Together these used 31 vCPU-hours and 8 s of an H100."]}}